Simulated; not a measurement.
{"formula": "TiNbSe4", "space_group": "P2/m", "property": "plasma frequency and Fermi velocity", "method": {"name": "r²SCAN+rVV10", "program": "The DFT code and BoltzTraP2 26.3.1", "known_error": "In our tests on 28 metals, its plasma frequencies missed the measured ones by 13% in the median and were mostly too high, most of all in the magnets Fe and FeSn, at 1.7 and 2.6 times the measured."}, "notes": ["BoltzTraP2 interpolated the bands from 428 irreducible k-points. The sums over the Fermi surface are at 300 K, without spin–orbit coupling. The plasma frequency is Drude's, unscreened. All electrons are taken to have one mean free path λ, which isn't calculated. Correlations that make electrons heavier are left out."], "structure": {"cell": {"a": 6.098, "b": 3.511, "c": 6.181, "beta": 89.85}, "sites": [["Ti", "1a", 0, 0, 0], ["Nb", "1e", 0.5, 0.5, 0], ["Se", "2m", 0.3291, 0, 0.7405], ["Se", "2n", 0.1622, 0.5, 0.2535]], "relaxed_in": "r²SCAN+rVV10", "starting_structure": "a calculated one from the Alexandria database"}, "values": {"plasma_frequency_eV": 3.36, "rms_fermi_velocity_1e5_m_per_s": 4.79, "resistivity_times_mean_free_path_1e-16_ohm_m2": 21.3, "lowest_plasma_frequency_eV": 1.23, "highest_plasma_frequency_eV": 4.18, "resistivity_times_mean_free_path_along_best_axis_1e-16_ohm_m2": 13.8, "resistivity_times_mean_free_path_along_worst_axis_1e-16_ohm_m2": 151}, "ground_state": {"method": "r²SCAN+rVV10", "program": "dft", "energy_above_hull_meV_per_atom": 28, "magnetic_order": "none"}, "notes_on_the_results": {"notes": ["The plasma frequency is 4.18 eV along b, 3.86 along a and 1.23 along c, with a root mean square of 3.36. On their own k-mesh, these sums have 0.42 states per eV and atom at the Fermi level.", "The resistivity times λ is 13.8 × 10⁻¹⁶ Ω m² along b, 16.3 along a and 151 along c, with a harmonic mean of 21.3."]}, "run_times": {"this_property": ["r²SCAN+rVV10 single point with band energies, 3 runs (6 atoms, 350 k-points): from 7 s (bands at 168 k-points) to 10 s (bands at 320 k-points) on 16 vCPUs (AMD EPYC), summing to 25 s.", "BoltzTraP2, band interpolation and Boltzmann transport, 2 runs (6 atoms): 5 s (5 bands, 168 irreducible k-points) and 6 s (6 bands, 428 irreducible k-points) on 4 vCPUs (AMD EPYC).", "Together these used 7.4 vCPU-minutes."]}}